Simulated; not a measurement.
{"formula": "Ca2RhTiO6", "space_group": "P2_1/c", "property": "band gap", "method": {"name": "HSE06, without phonons or spin–orbit coupling", "program": "dft", "known_error": "In our one test on a magnet of a 4d or 5d metal HSE06's gap was about 2 eV wider than the measured one, and in 44 magnetic insulators of 3d metals it missed by 0.7 eV on average."}, "notes": ["The least direct gap is taken within one spin.", "HSE06's band edges were sought on its k-mesh, at points where the ground state's bands lie at or near their edges, and where its own levels pointed to a narrower gap. So a place that symmetry doesn't fix is usually taken from those bands, and is only rough.", "An atomic sphere holds only a third to three quarters of a 4d or 5d ion's spin.", "Coordinates of k are in the reciprocal axes of the conventional cell.", "The remaining notes are on the crystal's structure and ground state.", "Without a U, r²SCAN can turn an insulating oxide or halide with moments into a metal.", "r²SCAN can give a metal moments that are too large, or that the real one lacks, and can choose the wrong order."], "caution": "Some of these results are doubtful; see the notes after them.", "values": {"band_gap_eV": 1.08, "gap_type": "indirect", "valence_top_at": "near k = (0.5, 0.33, 0)", "conduction_bottom_at": "Γ", "least_direct_gap_eV": 1.42, "least_direct_gap_at": "near k = (0.5, 0.25, 0)", "sizes_of_the_largest_moments_within_atomic_spheres_μB": {"Rh": 0.55}}, "structure": {"cell": {"a": 5.36, "b": 5.476, "c": 9.315, "beta": 125.03}, "sites": [["Ca", "4e", 0.2388, 0.0488, 0.7497], ["Rh", "2a", 0, 0, 0], ["Ti", "2d", 0.5, 0, 0.5], ["O", "4e", 0.1645, 0.2045, 0.458], ["O", "4e", 0.2542, 0.7101, 0.4564], ["O", "4e", 0.334, 0.0206, 0.2524]], "relaxed_in": "r²SCAN", "starting_structure": "a calculated one from the Alexandria database"}, "ground_state": {"method": "r²SCAN", "program": "dft", "energy_above_hull_meV_per_atom": 22, "band_gap_eV": 0.0, "magnetic_order": "ferromagnetic"}, "notes_on_the_results": {"notes": ["Both edges belong to the minority spin.", "HSE06 can hold up moments and open a false gap in a compound of a 4d or 5d metal that is really a metal, as many ruthenates and molybdates are.", "The structure was relaxed as a metal's, since r²SCAN leaves it no gap.", "The remaining notes are on the crystal's structure and ground state.", "The ground state leaves out spin–orbit coupling, which is strong on Rh, and can change or remove the moments, and with them the order and any gap."]}, "run_times": {"this_property": ["HSE06 single point with band energies, 3 runs (20 atoms, 64 k-points, spin-polarised): from 2.3 min (bands at 9 k-points) to 2.8 min (bands at 11 k-points) on 16 vCPUs (AMD EPYC), summing to 7.5 min."]}}